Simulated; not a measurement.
{"formula": "FeV3O8", "space_group": "Cm", "property": "effective masses", "method": {"name": "r²SCAN+U without spin–orbit coupling or phonons, as the bare bands' conductivity masses, averaged over each edge's carriers at 300 K", "program": "The DFT code and BoltzTraP2 26.3.1"}, "notes": ["A carrier's mass is the harmonic mean over directions.", "The distance to the next band is the least at one k-point, among the states within 0.1 eV of the edge.", "The masses are averaged over magnetic domains.", "The moments are held in their order, which a real crystal may have lost at 300 K. Another order, even of nearly the same energy, can halve or double a heavy mass.", "Values are capped at 50 mₑ. A heavier mass is only rough, and the interpolation's noise can make it far too light.", "These masses can depend strongly on the U, and with the same U two codes differed by a quarter in one of our tests. Real carriers in such a crystal may hop as small polarons, which are left out.", "The remaining notes are on the crystal's structure and ground state.", "In our tests on oxides, the gap in r²SCAN with a U missed measured ones by 0.5 eV on average, and was about as often too wide as too narrow.", "r²SCAN+U can choose the wrong magnetic order, or give one to a crystal that really has none."], "caution": "Some of these results are doubtful; see the notes after them.", "structure": {"cell": {"a": 11.943, "b": 3.742, "c": 6.453, "beta": 106.49}, "sites": [["Fe", "2a", 0, 0, 0], ["V", "2a", 0.1088, 0, 0.5807], ["V", "2a", 0.303, 0, 0.0138], ["V", "2a", 0.4109, 0, 0.5895], ["O", "2a", 0.0773, 0, 0.3173], ["O", "2a", 0.1552, 0, 0.9489], ["O", "2a", 0.2607, 0, 0.6668], ["O", "2a", 0.3491, 0, 0.3227], ["O", "2a", 0.4611, 0, 0.9414], ["O", "2a", 0.5773, 0, 0.6117], ["O", "2a", 0.8397, 0, 0.0186], ["O", "2a", 0.9522, 0, 0.6481]], "relaxed_in": "r²SCAN+U (U = 2.5 eV on Fe and 1 eV on V)", "starting_structure": "a calculated one from the Alexandria database"}, "values": {"electron_mass_mₑ": 36, "electron_masses_by_direction_mₑ": {"along b": 24, "at 13° from [101]": 30, "at 21° from [10−1]": "over 50"}, "electron_density_of_states_mass_mₑ": 24, "effective_density_of_conduction_states_at_300_K_per_cm3": 2.9e+21, "distance_to_the_next_conduction_band_of_its_spin_eV": 0.12, "hole_mass_mₑ": 11, "hole_masses_by_direction_mₑ": {"along b": 4.4, "at 8° from the normal to the ab plane": 35, "at 8° from a": "over 50"}, "hole_density_of_states_mass_mₑ": 11, "effective_density_of_valence_states_at_300_K_per_cm3": 8.9e+20, "distance_to_the_next_valence_band_of_its_spin_eV": 0.39}, "ground_state": {"method": "r²SCAN+U", "program": "dft", "energy_above_hull_meV_per_atom": 25, "magnetic_order": "antiferromagnetic"}, "notes_on_the_results": {"notes": ["Electrons: 23.7 mₑ along b, 30.3 at 13° from [101] and 120 at 21° from [10−1], with a harmonic mean of 36.0. Their density-of-states mass, with all bands and valleys, is 23.8 mₑ. At the edge's own wavevector, the next band of its spin lies 0.27 eV higher. Among the states within 0.1 eV of the edge, that vertical distance falls to about 0.12 eV.", "Holes: 4.38 mₑ along b, 35.0 at 8° from the normal to the ab plane and 100 at 8° from a, with a harmonic mean of 11.3. Their density-of-states mass, with all bands and valleys, is 10.8 mₑ. At the edge's own wavevector, the next band of its spin lies 0.55 eV lower. Among the states within 0.1 eV of the edge, that vertical distance falls to about 0.39 eV.", "The gap of these bands, 0.86 eV, is well under HSE06's, 2.07, but HSE06 can overstate the gaps of such compounds, so either may be the nearer.", "The magnetic cell is twice as large as the crystal's primitive cell. That folds the bands, so the next band can be the same one, brought from another wavevector.", "The remaining notes are on the crystal's structure and ground state.", "Another structure of this formula, one from Alexandria in space group P-1, lies 6 meV per atom below the crystal.", "In its magnetic order, a distortion shifts atoms by up to 0.01 Å, which is averaged out in the structure that is given."], "on_the_method": {"known_error": "We have no test on magnets or on bands as narrow as its electrons' and holes', whose masses depend strongly on the functional and the U, and whose real carriers often hop as small polarons."}}, "run_times": {"this_property": ["r²SCAN+U single point with band energies, 5 runs (24 atoms, 150 k-points, spin-polarised): from 34 s (bands at 1 k-point) to 2.4 min (bands at 320 k-points) on 16 vCPUs (AMD EPYC), summing to 8.3 min.", "BoltzTraP2, band interpolation and Boltzmann transport (24 atoms, 14 bands, 361 irreducible k-points): 8 s on 4 vCPUs (AMD EPYC).", "Together these used 2.2 vCPU-hours."]}}